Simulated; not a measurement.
{"formula": "Li2Pu2Br7", "space_group": "P-1", "property": "band gap", "method": {"name": "HSE06, without phonons or spin–orbit coupling", "program": "dft", "known_error": "We have no test on such magnets, and in our tests on four magnetic dioxides of actinides HSE06 missed the measured gap by 0.3 eV on average."}, "notes": ["Spin–orbit coupling, which is left out, splits a partly filled f shell, and may change this gap markedly.", "Coordinates of k are in the reciprocal axes of the conventional cell.", "The remaining notes are on the crystal's structure and ground state.", "A partly filled 5f shell has several states in r²SCAN, and a calculation can end in one that is up to 0.1 eV per atom above the lowest, with another gap and another ranking of the magnetic orders. An order of the 5f electrons can distort a crystal far more here than it really does: in our tests it strained a cubic one by 3.5%. In our tests, r²SCAN put plutonium's dihalides, Pu₂Cl₅ and Pu₂Br₅ 50 to 150 meV per atom below mixtures of the metal and the trihalide. That is doubtful, since a study of the phase diagram of Pu and PuCl₃ found no lower chloride (Los Alamos report LADC-5728).", "r²SCAN puts the filled 5f levels of plutonium too high and the empty ones too low, so the real gap may be much wider than r²SCAN's, as it was by 1.5 to 2 eV in our tests of three dioxides.", "r²SCAN+rVV10 can choose the wrong magnetic order, or give one to a crystal that really has none."], "caution": "The crystal's structure or ground state is in some doubt; see the notes after the results.", "structure": {"cell": {"a": 7.294, "b": 7.402, "c": 10.837, "alpha": 100.08, "beta": 97.1, "gamma": 119.1}, "sites": [["Li", "2i", 0.1747, 0.1559, 0.2172], ["Pu", "2i", 0.3285, 0.6696, 0.4977], ["Br", "1a", 0, 0, 0], ["Br", "2i", 0.0521, 0.7488, 0.6424], ["Br", "2i", 0.2904, 0.9282, 0.3328], ["Br", "2i", 0.4592, 0.4745, 0.6775]], "relaxed_in": "r²SCAN+rVV10", "starting_structure": "a calculated one from the Alexandria database"}, "values": {"band_gap_eV": 0.69, "gap_type": "direct", "valence_top_at": "zone-boundary point k = (0.5, 0, −0.5)", "conduction_bottom_at": "zone-boundary point k = (0.5, 0, −0.5)", "least_direct_gap_eV": 0.69, "band_gap_with_spin_orbit_eV": null}, "ground_state": {"method": "r²SCAN+rVV10", "program": "dft", "energy_above_hull_meV_per_atom": 139, "band_gap_eV": 0.3, "band_gap_with_spin_orbit_eV": 0.3, "magnetic_order": "ferromagnetic", "kind_of_order_is_decided_in_this_method": false}, "notes_on_the_results": {"notes": ["Both edges belong to the majority spin.", "The conduction bands are as low at the zone-boundary point k = (0.5, −0.5, 0), to within 0.01 eV.", "HSE06 with spin–orbit coupling isn't set up here for magnets. The change that the coupling makes in r²SCAN+rVV10 would leave a gap of 0.69 eV, but what it does to this partly filled shell there needn't hold in HSE06.", "The remaining notes are on the crystal's structure and ground state.", "The crystal's relaxation began in space group C2/m with 11 atoms in the primitive cell, and didn't keep that symmetry.", "The ground state's moments on plutonium are the spins alone, without the orbital moments that spin–orbit coupling brings. The real moments on plutonium, and their order, may be quite different, or they may vanish.", "The magnetic order is undecided, since an order that lay near or below parallel spins in rougher runs has no final run on this structure.", "A run with spin–orbit coupling can settle in several states, so it was started both afresh and from the saved density of a run without the coupling. The start from the density gives the values with the coupling, since it ended 22 meV per Pu atom below the fresh start, which had a gap of 0.22 eV. These starts can't rule out a still lower state. Each run that read the density was on the DFT code, and its time includes a repeat of the run that saved it."]}, "run_times": {"this_property": ["HSE06 single point with band energies, 3 runs (11 atoms, 18 k-points, bands at 7 k-points, spin-polarised): 8.1 to 33 min each on 16 vCPUs, summing to 66 min.", "PBEsol+U single point, 2 runs (11 atoms, 8 k-points, spin-polarised): 10 to 19 s each on 4 vCPUs (AMD EPYC).", "PBEsol+U search for the lowest filling of the orbitals (11 atoms, 8 k-points, spin-polarised, light settings): 95 s on 4 vCPUs (AMD EPYC).", "Together these used 18 vCPU-hours."]}}